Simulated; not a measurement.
{"series": "SiClN(C(CH3)(NCH3))(CH3)* → SiN(C(CH3)(NCH3))(CH3)* + Cl*, on the clean faces of conductors", "what_changes": "the face", "about": "These values are gathered from the members' own records, and the series may have further members that aren't given here. A pair of members is compared in the methods that have both. The methods disagree on it if two put it in opposite orders, each by more than any stated margin, and it's otherwise too close to tell if one is within that margin. Signs are counted likewise. A percentage is null where the mean size is within the margin. Agreement between methods doesn't show that they're right.", "quantities": [{"quantity": "the reaction's energy, in eV", "methods_and_checks": ["Plane-wave PAW DFT. rev-vdW-DF2 made the structures and vibrations, from starts that learned potentials proposed, and r²SCAN+rVV10, optB88-vdW and RPBE are single points on those structures. optB88-vdW is close kin to rev-vdW-DF2, so their agreement shows little, and RPBE has no dispersion, so it binds large fragments too weakly. A star marks what is adsorbed. Each fragment is alone in its cell on a clean face, where a film that grows is crowded and rough. Energies are electronic, with no zero-point energy unless they say so. Against 9 binding energies of H, O and small molecules on Ru, Rh and Ir, derived from measurements, the mean absolute error was 0.33 eV (29% of the mean size) in rev-vdW-DF2, 0.49 (43%) in r²SCAN+rVV10, 0.33 (29%) in optB88-vdW and 0.29 (25%) in RPBE. In rev-vdW-DF2, all of them were too strong. RPBE's error is mostly that of NH₃ and two alkanes, which it binds too weakly or not at all. In rev-vdW-DF2, 7 differences between them of over 0.2 eV (0.61 on average) were 25% off, and 100% had the right sign. So rev-vdW-DF2 missed our pass mark (0.2 eV and 25%, with differences under 50% off and 85% right in sign). Trends between faces are barely tested. No measured case had a halogen, a precursor or a large ligand, or was on Mo or a compound."], "members": [{"member": "CoSi(100)", "rev-vdW-DF2": 0.18, "r²SCAN+rVV10": 0.27, "optB88-vdW": 0.23, "RPBE": 0.35}, {"member": "CoSi₂(110)", "rev-vdW-DF2": -0.29, "r²SCAN+rVV10": -0.45, "optB88-vdW": -0.1, "RPBE": -0.72}, {"member": "CoSi₂(111)", "rev-vdW-DF2": 0.0, "r²SCAN+rVV10": -0.22, "optB88-vdW": 0.16, "RPBE": -0.29}, {"member": "CsCl-type RuSi(110)", "rev-vdW-DF2": 0.88, "r²SCAN+rVV10": 0.94, "optB88-vdW": 0.96, "RPBE": 1.01}, {"member": "IrSi(011)", "rev-vdW-DF2": -0.02, "r²SCAN+rVV10": -0.03, "optB88-vdW": 0.01, "RPBE": -0.34}, {"member": "MnP-type RhSi(011)", "rev-vdW-DF2": -0.03, "r²SCAN+rVV10": 0.01, "optB88-vdW": -0.04, "RPBE": -0.38}, {"member": "NiSi(010)", "rev-vdW-DF2": -0.12, "r²SCAN+rVV10": -0.15, "optB88-vdW": -0.04, "RPBE": -0.51}, {"member": "NiSi(111)", "rev-vdW-DF2": -0.86, "r²SCAN+rVV10": -1.11, "optB88-vdW": -0.77, "RPBE": -1.31}, {"member": "NiSi₂(111)", "rev-vdW-DF2": -0.07, "r²SCAN+rVV10": -0.11, "optB88-vdW": -0.06, "RPBE": -0.32}, {"member": "ScSi(010)", "rev-vdW-DF2": -1.12, "r²SCAN+rVV10": -1.26, "optB88-vdW": -1.12, "RPBE": -1.37}, {"member": "δ-Ni₂Si(100)", "note": "SiN(C(CH3)(NCH3))(CH3)* moves an atom of the slab by 0.8 Å, so it doesn't simply lie on the face as that was cut.", "rev-vdW-DF2": -0.11, "r²SCAN+rVV10": 0.0, "optB88-vdW": -0.1, "RPBE": -0.29}], "agreement": {"margin": 0.05, "all methods but RPBE": {"on_each_member's_sign": {"agree": 6, "disagree": 1, "too_close_to_tell": 4}, "on_each_pair's_order": {"agree": 38, "disagree": 6, "too_close_to_tell": 11}}, "all methods": {"on_each_member's_sign": {"agree": 6, "disagree": 1, "too_close_to_tell": 4}, "on_each_pair's_order": {"agree": 38, "disagree": 8, "too_close_to_tell": 9}}, "r²SCAN+rVV10 against rev-vdW-DF2": {"on_each_member's_sign": {"agree": 7, "disagree": 0, "too_close_to_tell": 4}, "on_each_pair's_order": {"agree": 42, "disagree": 3, "too_close_to_tell": 10}, "mean_difference": -0.05, "mean_absolute_difference_as_percent_of_the_mean_size": 31.2, "mean_absolute_difference_in_changes_between_members_as_percent_of_their_mean_size": 26.7}, "optB88-vdW against rev-vdW-DF2": {"on_each_member's_sign": {"agree": 7, "disagree": 0, "too_close_to_tell": 4}, "on_each_pair's_order": {"agree": 43, "disagree": 0, "too_close_to_tell": 12}, "mean_difference": 0.0627, "mean_absolute_difference_as_percent_of_the_mean_size": 19.3, "mean_absolute_difference_in_changes_between_members_as_percent_of_their_mean_size": 13.5}, "RPBE against rev-vdW-DF2": {"on_each_member's_sign": {"agree": 8, "disagree": 0, "too_close_to_tell": 3}, "on_each_pair's_order": {"agree": 43, "disagree": 1, "too_close_to_tell": 11}, "mean_difference": -0.237, "mean_absolute_difference_as_percent_of_the_mean_size": 87.2, "mean_absolute_difference_in_changes_between_members_as_percent_of_their_mean_size": 40.8}}}, {"quantity": "the barrier, as the rise from the reactants to the highest of them, the top and the products, in eV", "methods_and_checks": ["Plane-wave PAW DFT. rev-vdW-DF2 made the structures and vibrations, from starts that learned potentials proposed, and r²SCAN+rVV10, optB88-vdW and RPBE are single points on those structures. optB88-vdW is close kin to rev-vdW-DF2, so their agreement shows little, and RPBE has no dispersion, so it binds large fragments too weakly. A star marks what is adsorbed. Each fragment is alone in its cell on a clean face, where a film that grows is crowded and rough. Energies are electronic, with no zero-point energy unless they say so. Against 15 barriers of small molecules on Ru, Rh, Ir and NiAl, derived from measurements (three are those of functionals that match molecular beams, one of them RPBE), the mean absolute error was 0.41 eV (46% of the mean size) in rev-vdW-DF2, 0.50 (55%) in r²SCAN+rVV10, 0.35 (39%) in optB88-vdW and 0.16 (18%) in RPBE. On average rev-vdW-DF2 put the 7 from the gas 0.56 eV (77%) too low, the 5 splittings on the surface 0.29 eV (31%) too low and the 3 recombinations 0.28 eV (22%) too high. In rev-vdW-DF2, 29 differences between them of over 0.2 eV (0.87 on average) were 58% off, and 86% had the right sign. So rev-vdW-DF2 missed our pass mark (0.2 eV and 25%, with differences under 50% off and 85% right in sign). RPBE met it. Trends between faces are barely tested. No measured case had a halogen, a precursor or a large ligand, or was on Mo or a silicide."], "members": [{"member": "CoSi(100)", "rev-vdW-DF2": 0.26, "r²SCAN+rVV10": 0.31, "optB88-vdW": 0.24, "RPBE": 0.35}, {"member": "CoSi₂(110)", "note": "The saddle's mode hardly changes the reacting Si–Cl distance, so it's mainly another motion, such as a turn, a slide or an approach to the slab.", "r²SCAN+rVV10": 1.04, "optB88-vdW": 0.93, "RPBE": 1.11}, {"member": "CoSi₂(111)", "rev-vdW-DF2": 1.28, "r²SCAN+rVV10": 1.38, "optB88-vdW": 1.34, "RPBE": 1.24}, {"member": "CsCl-type RuSi(110)", "note": "The top moves an atom of the slab by 0.76 Å, so it doesn't simply lie on the face as that was cut. The minimum just after the top lies 0.24 eV below the products apart, so the way back from there is that much higher.", "rev-vdW-DF2": 1.03, "r²SCAN+rVV10": 1.08, "optB88-vdW": 1.04, "RPBE": 1.02}, {"member": "IrSi(011)", "note": "On a rigid slab the saddle has no imaginary mode, so its lowest one is left out of the rates.", "rev-vdW-DF2": 0.5, "r²SCAN+rVV10": 0.57, "optB88-vdW": 0.58, "RPBE": 0.52}, {"member": "MnP-type RhSi(011)", "note": "On a rigid slab the saddle has no imaginary mode, so its lowest one is left out of the rates.", "rev-vdW-DF2": 0.26, "r²SCAN+rVV10": 0.33, "optB88-vdW": 0.3, "RPBE": 0.23}, {"member": "NiSi(010)", "rev-vdW-DF2": 0.4, "r²SCAN+rVV10": 0.52, "optB88-vdW": 0.41, "RPBE": 0.24}, {"member": "NiSi(111)", "note": "The top moves an atom of the slab by 0.91 Å, so it doesn't simply lie on the face as that was cut.", "rev-vdW-DF2": 0.12, "r²SCAN+rVV10": 0.05, "optB88-vdW": 0.17, "RPBE": 0.0}, {"member": "NiSi₂(111)", "rev-vdW-DF2": 0.55, "r²SCAN+rVV10": 0.62, "optB88-vdW": 0.57, "RPBE": 0.43}, {"member": "ScSi(010)", "note": "In DFT a rough band between a minimum of the reactants and one of the products showed no saddle above both, so the top is the highest minimum on it.", "rev-vdW-DF2": 0.0, "r²SCAN+rVV10": 0.0, "optB88-vdW": 0.0, "RPBE": 0.0}, {"member": "δ-Ni₂Si(100)", "note": "SiN(C(CH3)(NCH3))(CH3)* moves an atom of the slab by 0.8 Å, so it doesn't simply lie on the face as that was cut. The top moves an atom of the slab by 0.78 Å, so it doesn't simply lie on the face as that was cut.", "rev-vdW-DF2": 0.23, "r²SCAN+rVV10": 0.3, "optB88-vdW": 0.23, "RPBE": 0.13}]}]}